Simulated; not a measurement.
{"title": "NF₃ breaking the Si–Si back bond of (*Si)₂(*SiF)SiF, on Si(100)-(2×1), with one F on each dimer atom", "sort": "cleavage of a back bond", "process": "chemical etching, by neutral molecules or atoms in a vacuum, with no ions, light or solvent", "equation": "(*Si)₂(*SiF)SiF + NF₃(g) → (*Si)(*SiF)SiF₂ + *Si(NF₂)", "notation": "A star marks an atom that is bound to the rest of the solid, a dot a dangling bond, and (g) one molecule or atom in the gas.", "surface": "Si(100)-(2×1), with one F on each dimer atom.", "molecules": ["NF₃, nitrogen trifluoride"], "series": [{"series": "A molecule breaks one of a surface atom's bonds (the proton's relay: none; the surface: Si(100)-(2×1), with one F on each dimer atom; the site: 1; the bond: to *Si (a back bond); the atom's end groups: F; the atom's bonds to the solid: 3)", "what_changes": "the etchant", "here": "NF₃"}, {"series": "A molecule breaks one of a surface atom's bonds (the etchant: NF₃; the proton's relay: none; the surface: Si(100)-(2×1), with one F on each dimer atom; the site: 1; the atom's end groups: F; the atom's bonds to the solid: 3; the kind of bond: one to the solid)", "what_changes": "the bond", "here": "to *Si (a back bond)"}, {"series": "A molecule breaks one of a surface atom's bonds (the etchant: NF₃; the proton's relay: none; the atom's end groups: F; the atom's bonds to the solid: 3; the kind of bond: one to the solid)", "what_changes": "the surface and its site, and where an atom has unlike bonds the one that breaks", "here": "Si(100)-(2×1), with one F on each dimer atom; site 1; (*Si)₂(*SiF)SiF; bond to *Si (a back bond)"}], "method": {"slab": "The slab was cut from the bulk crystal, with 7 atomic layers and an H-capped back. The lowest 2 layers and their H are held. For this record DFT relaxed all but the 32 held atoms of the slab's 80 (Si₅₆H₁₆F₈), in a periodic cell of 10.87 by 10.87 Å at 90° (1.18 nm²) that is 25 Å high. The cell's sides and the held atoms' places were set beforehand, with our DFT code, another plane-wave PAW code.", "dft": "Plane-wave PAW DFT in VASP 6.6.1, with a cutoff of 500 eV, a 2×2 mesh of k-points shifted from Γ by 0.5 and 0.5 of a step, Gaussian smearing of 0.01 eV and a dipole correction. Each gas is one molecule in a box, at the same cutoff. The PAW datasets are VASP's F_GW_new, H_GW, N_GW_new and Si, whose projectors are applied in real space on slabs. Structures were converged on r²SCAN+rVV10's own forces, to 0.03 eV/Å unless a doubt says otherwise, by our optimiser, in which a learned potential only chooses the next point. Each energy is then a single point from a fresh start, with its total moment held at a whole number. Where a closed shell on a slab had orbitals that polarise easily, or a narrow gap, a start with opposed moments was tried too, and a triplet if that won, if the gap was narrow or, in r²SCAN+rVV10, if one atom had filled and empty levels close together. A molecule with a small gap was tried at other total moments. Other methods began from r²SCAN+rVV10's moments, and on a slab kept an open shell's total. The lowest state is given, and that search can miss a lower one. The values in HSE06-D3(BJ), rev-vdW-DF2 and RPBE are such single points on r²SCAN+rVV10's structures, and not those methods' own minima or saddles. RPBE has no dispersion term, so can put a state that dispersion binds, as it does a large adsorbed molecule, far too high. Short launches in RPBE start each run, seed its spins, and print the charges of r²SCAN+rVV10's orbitals, which they then hold still. Their energies and forces, of which VASP can warn, aren't used. HSE06's exact exchange is on VASP's coarser grid (PRECFOCK = Fast), which by an estimate puts about 1% of such cases off by 0.02 to 0.05 eV, or over 10% of a small value.", "search": "Paths were searched with the potential PET-MAD (PET-MAD-S 1.6, learned from r²SCAN without spin), with D3(BJ) added. From 2 choices of reacting atoms it relaxed 94 poses with the bonds half made, tried to climb from 0 of them to saddles, and drove the bonds from 26 other starts, and found 2 paths, repeats included. 3 of the lowest paths were then tried in DFT. The record gives one that runs downhill from the gas if there is one, and otherwise the lowest, preferring those without side reactions. Each saddle has a negative curvature in DFT, and was followed down on both sides. A lower path, or another reaction altogether, may exist. Any barrier between the gas and the path's start wasn't searched for in DFT. Beside those counts, a second search from 21 new starts, with another learned potential, offered DFT one further path. The path that is given came from it. Paths that begin after some other reaction were refused. That was so for 3 of the first search's tries, so another reaction may come first. The lowest product was also sought by a second search, from new starts.", "clusters": "A value “on a cluster” is the slab's in HSE06-D3(BJ), plus the named method's less HSE06-D3(BJ)'s on H19F4NSi13, which is cut from each structure around the reacting atoms, with H on its 19 cut bonds. A gas is its own cluster. Those runs are PySCF's, all-electron and scalar-relativistic (X2C), with density fitting and no counterpoise correction. The functionals are in x2c-TZVPPall with added diffuse functions, and the VV10 and rVV10 terms are evaluated on densities that were converged without them. Whatever the cluster leaves out, such as most of a molecule's binding by dispersion, stays the hybrid's. As a test of the cut, the change from r²SCAN+rVV10 to HSE06-D3(BJ) in the reaction energy differs by 0.16 eV between cluster and slab, or 8% of that value. In six steps of deposition, ωB97M-V's values on a cluster lay a mean 0.07 eV (6%) from its values on the whole slab in our DFT code, mostly binding more, and 0.19 eV (25%) for one adsorption.", "zero_point_terms": "They are harmonic, from the vibrations of 12 atoms at and around the reacting bonds, with all the others held. DFT's are from central differences of 0.03 Å, which soften the turning of an X–H, so that a free H₂'s or HF's reads up to about 200i cm⁻¹. "}, "known_errors": ["Where 17 saddles from the same search were set against experiments, mostly for small molecules on silicon and metals, r²SCAN+rVV10's energy from the gas was off by 0.38 eV on average (70% of their mean size), and too low in 16. Against seven measured activation energies of eliminations from silanes, halodisilanes and germanes in the gas, r²SCAN+rVV10 with zero-point terms was off by 0.18 eV on average (8%), and missed our mark on the changes between like reactions (0.28 eV off, or about 100% of their mean size). On those molecules ωB97M-V (7%) and CCSD(T) (5%) met our marks. The highest step of one atom's removal didn't predict the measured activation energies of eight whole etches of Si and SiO₂, and missed our mark. Three of those, all by halogens or their atoms, had a stage for which no path to a stable product was found, and the other five were off by 0.8 eV on average (about 80%). These checks, and any counts of repeated searches, are from calculations in our DFT code, another code. The quickest 26 of 28 steps that were searched afresh in both codes had the same sort of outcome, though in one a search found only a part of the path. Their r²SCAN+rVV10 barriers and other energies differed by a mean 0.018 eV (under 2%), and by at most 0.05 eV but for two reaction energies (0.13 and 0.28 eV), whose searches probably found different products. The other 2 weren't compared.", "In a random 44 steps with a whole barrier, a harder search from another seed moved that by a mean 0.04 eV (3%), and lowered no highest saddle by over 0.05 eV, but in two it found only a barrier 0.3 or 0.5 eV (5 or 48%) higher. Of eight with a partial or stray path, it lowered one by 1.05 eV (75% of those barriers' mean). Of 11 with no barrier, it gave a saddle in one. ", "Energies are electronic ones, extrapolated to no smearing, with no zero-point, thermal or entropy terms and no spin–orbit coupling. They hold for this slab and coverage, and the slab's size wasn't varied for this case."], "doubts": ["In this step both of the molecule's halves form new bonds. A step in which one atom is taken and the rest escapes as a radical wasn't searched, and may be easier."], "reacting_bonds": {"mechanism_searched": "The reacting Si atom gains F, and the Si atom from which it parts gains NF₂.", "site_and_mechanism": "directly", "bonds_to_form": ["Si49–F82", "Si41–N81"], "bonds_to_break": ["F82–N81", "Si49–Si41"]}, "outcome": "Three saddles were found on the path.", "values": [{"quantity": "barrier", "definition": "The energy of saddle 1 less that of the path's start. It's the path's largest rise from a minimum to a later saddle.", "eV": {"r²SCAN+rVV10": 0.5, "HSE06-D3(BJ)": 0.87, "rev-vdW-DF2": 0.31, "RPBE": 0.51, "ωB97M-V on a cluster": null}, "agreement": "The slab's 3 methods with dispersion span 0.56 eV, or 112% of r²SCAN+rVV10's value.", "zero_point_term_to_add_eV": {"r²SCAN+rVV10": -0.05}}, {"quantity": "saddle's energy from the gas", "definition": "The energy of saddle 1 less that of the reactants apart. It's negative where the saddle lies below the gas's level.", "eV": {"r²SCAN+rVV10": 0.22, "HSE06-D3(BJ)": 0.75, "rev-vdW-DF2": 0.13, "RPBE": 0.77, "ωB97M-V on a cluster": null}, "agreement": "The slab's 3 methods with dispersion agree on the sign, and span 0.62 eV, or 282% of r²SCAN+rVV10's value. RPBE, without dispersion, has the same sign as r²SCAN+rVV10.", "zero_point_term_to_add_eV": {"r²SCAN+rVV10": -0.03}}, {"quantity": "reverse barrier", "definition": "The energy of saddle 1 less that of the path's end. It's the largest such rise on the way back from the path's end.", "eV": {"r²SCAN+rVV10": 2.12, "HSE06-D3(BJ)": 2.21, "rev-vdW-DF2": 1.87, "RPBE": 1.43, "ωB97M-V on a cluster": null}, "agreement": "The slab's 3 methods with dispersion span 0.34 eV, or 16% of r²SCAN+rVV10's value.", "zero_point_term_to_add_eV": {"r²SCAN+rVV10": -0.05}}, {"quantity": "largest rise", "definition": "Each method's own largest rise from one state to a later one, between the reactants and the products, among the states that it calculated. In r²SCAN+rVV10 it's from the path's start to saddle 1.", "eV": {"r²SCAN+rVV10": 0.5, "HSE06-D3(BJ)": 0.87, "rev-vdW-DF2": 0.31, "RPBE": 0.77, "ωB97M-V on a cluster": null}, "agreement": "The slab's 3 methods with dispersion span 0.56 eV, or 112% of r²SCAN+rVV10's value.", "zero_point_term_to_add_eV": {"r²SCAN+rVV10": -0.05}}, {"quantity": "adsorption energy", "definition": "The energy of the path's start less that of the reactants apart. It's negative where the gas binds, before it reacts. Only places near the reacting sites were searched.", "eV": {"r²SCAN+rVV10": -0.28, "HSE06-D3(BJ)": -0.12, "rev-vdW-DF2": -0.18, "RPBE": 0.26, "ωB97M-V on a cluster": -0.15}, "agreement": "The slab's 3 methods with dispersion agree on the sign, and span 0.16 eV, or 57% of r²SCAN+rVV10's value. RPBE, without dispersion, has the opposite sign to r²SCAN+rVV10.", "zero_point_term_to_add_eV": {"r²SCAN+rVV10": 0.02}}, {"quantity": "reaction energy", "definition": "The energy of the path's end less that of the reactants apart. It's negative where the step releases energy. The product is the minimum in which this path ends, and may not be the lowest.", "eV": {"r²SCAN+rVV10": -1.9, "HSE06-D3(BJ)": -1.46, "rev-vdW-DF2": -1.74, "RPBE": -0.66, "ωB97M-V on a cluster": -1.84}, "agreement": "The slab's 3 methods with dispersion agree on the sign, and span 0.44 eV, or 23% of r²SCAN+rVV10's value. RPBE, without dispersion, has the same sign as r²SCAN+rVV10.", "zero_point_term_to_add_eV": {"r²SCAN+rVV10": 0.02}}, {"quantity": "reaction energy to the lowest product found", "definition": "The same equation's energy, to the lowest product of a separate search over sites and conformers, which a learned potential proposed and DFT relaxed. No path to that product was calculated. This case's series take this value. Its route or site: directly. In it Si48 is bonded to N81, Si33, Si36 and Si56; Si49 is bonded to F82, F73, N81, Si41 and Si52; N81 is bonded to F84, F83, Si48 and Si49; F82 is bonded to Si49.", "eV": {"r²SCAN+rVV10": -2.42, "HSE06-D3(BJ)": -2.01, "rev-vdW-DF2": -2.15, "RPBE": -0.99}, "agreement": "The slab's 3 methods with dispersion agree on the sign, and span 0.41 eV, or 17% of r²SCAN+rVV10's value. RPBE, without dispersion, has the same sign as r²SCAN+rVV10."}], "rate_constants": {"about": "log₁₀ of rates in s⁻¹ over one saddle at one site, by harmonic transition-state theory. Each takes its method's energies, and r²SCAN+rVV10's quantum vibrations of the atoms that the zero-point terms cover, with those under 50 cm⁻¹ raised to that. The spread is that of the methods with dispersion. It isn't the whole error, since tunnelling, other paths, anharmonic motion and the other atoms' entropy are left out. None is given where a barrier is too low for the theory, or from a molecule that the method binds by under 3kT. They haven't been checked against measurements, and aren't rates of growth or etching.", "tables": [{"of": "From the gas over saddle 1. It's for a free site and an ideal gas at 1 Torr, and holds while adsorbed molecules mostly desorb again. None is given where they would mostly fill the site.", "rates": [{"celsius": 25, "log10_per_second": {"r²SCAN+rVV10": -1.9, "HSE06-D3(BJ)": -10.9, "rev-vdW-DF2": -0.4, "RPBE": -11.2}, "spread_in_decades": 10.5}, {"celsius": 250, "log10_per_second": {"r²SCAN+rVV10": 0.0, "HSE06-D3(BJ)": -5.1, "rev-vdW-DF2": 0.8, "RPBE": -5.3}, "spread_in_decades": 5.9}, {"celsius": 600, "log10_per_second": {"r²SCAN+rVV10": 1.2, "HSE06-D3(BJ)": -1.8, "rev-vdW-DF2": 1.7, "RPBE": -2.0}, "spread_in_decades": 3.5}]}, {"of": "From the path's start over saddle 1. The molecule can desorb instead, so this doesn't rank gases by how readily they react.", "rates": [{"celsius": 25, "log10_per_second": {"r²SCAN+rVV10": 4.6, "HSE06-D3(BJ)": -1.6, "rev-vdW-DF2": 7.8, "RPBE": null}, "spread_in_decades": 9.4}, {"celsius": 250, "log10_per_second": {"r²SCAN+rVV10": 8.1, "HSE06-D3(BJ)": null, "rev-vdW-DF2": 9.9, "RPBE": null}}, {"celsius": 600, "log10_per_second": {"r²SCAN+rVV10": 9.9, "HSE06-D3(BJ)": null, "rev-vdW-DF2": null, "RPBE": null}}]}, {"of": "Backwards from the path's end over saddle 1.", "rates": [{"celsius": 25, "log10_per_second": {"r²SCAN+rVV10": -21.7, "HSE06-D3(BJ)": -23.2, "rev-vdW-DF2": -17.6, "RPBE": -10.0}, "spread_in_decades": 5.6}, {"celsius": 250, "log10_per_second": {"r²SCAN+rVV10": -6.4, "HSE06-D3(BJ)": -7.3, "rev-vdW-DF2": -4.1, "RPBE": 0.2}, "spread_in_decades": 3.2}, {"celsius": 600, "log10_per_second": {"r²SCAN+rVV10": 1.7, "HSE06-D3(BJ)": 1.2, "rev-vdW-DF2": 3.1, "RPBE": 5.7}, "spread_in_decades": 1.9}]}]}, "notes": ["Where two minima follow each other on the path, the saddle between them wasn't located. They can differ in conformation or in bonding.", "ωB97M-V on a cluster gave no energy for saddle 1, intermediate 1, saddle 2, intermediate 3 and saddle 3. A closed shell or a doublet on the cluster can't stand for the slab's spin."], "states": {"about": "All of these are r²SCAN+rVV10's, unless a key names another method. An atom's number is its place in the cell, and a bonded neighbour is any atom within about 1.3 times the sum of the covalent radii, which at a saddle can be a mere contact. Energies count from the surface before the step, with any arriving gas far away. An imaginary wavenumber is from DFT's curvature along a direction that the optimiser's model gave, so its size is roughly a lower limit. An atom's moment is that within its Voronoi cell. A slab's gap and edges are those of the whole thin slab at its k-points, surface states and underside included, so they aren't the material's own. Those points omit Γ, so they can overstate even the slab's gap, and serve only to compare states. Where a molecule has no bound empty level, its LUMO is a state of its box. The dipole is the whole cell's, and is positive where its positive end is on top. Bader's charges are left out where their basins were doubtful, and on a slab with covalent bonds between like atoms, where their signs can mislead. Hirshfeld's are on another scale, and are usually several times smaller. ", "in_order": [{"state": "the surface before the step", "is": "a minimum", "lengths_Å": {"Si49–Si41": 2.35}, "bonded_neighbours_Å": {"Si41": "Si50 2.35, Si49 2.35, Si37 2.36, Si34 2.37", "Si49": "F73 1.60, Si41 2.35, Si48 2.35, Si52 2.42"}, "hirshfeld_charges_e": {"Si41": -0.01, "Si49": 0.19}, "gap_eV": {"r²SCAN+rVV10": 1.43, "HSE06-D3(BJ)": 1.88}, "band_edges_from_the_vacuum_eV": {"r²SCAN+rVV10": {"highest_filled": -6.77, "lowest_empty": -5.34}, "HSE06-D3(BJ)": {"highest_filled": -7.12, "lowest_empty": -5.24}}, "dipole_e_Å": -1.02}, {"state": "the arriving gas", "is": "a molecule of NF₃", "lengths_Å": {"F82–N81": 1.38}, "bonded_neighbours_Å": {"N81": "F84 1.38, F83 1.38, F82 1.38", "F82": "N81 1.38"}, "hirshfeld_charges_e": {"N81": 0.21, "F82": -0.07}, "homo_lumo_gap_eV": {"r²SCAN+rVV10": 8.01, "HSE06-D3(BJ)": 9.67}}, {"state": "the path's start", "is": "a minimum", "energy_eV": -0.28, "lengths_Å": {"Si49–F82": 3.6, "Si41–N81": 4.69, "F82–N81": 1.43, "Si49–Si41": 2.35}, "bonded_neighbours_Å": {"Si41": "Si50 2.35, Si49 2.35, Si37 2.36, Si34 2.37", "Si49": "F73 1.60, Si48 2.35, Si41 2.35, Si52 2.42", "N81": "F83 1.37, F84 1.37, F82 1.43", "F82": "N81 1.43"}, "hirshfeld_charges_e": {"Si41": -0.02, "Si49": 0.19, "N81": 0.22, "F82": -0.07}, "gap_eV": {"r²SCAN+rVV10": 1.44, "HSE06-D3(BJ)": 1.89}, "dipole_e_Å": -0.91}, {"state": "saddle 1", "is": "a saddle", "energy_eV": 0.22, "lengths_Å": {"Si49–F82": 2.98, "Si41–N81": 4.0, "F82–N81": 1.83, "Si49–Si41": 2.36}, "angles_deg": {"N81–F82–Si49": 125, "Si41–Si49–F82": 46, "F82–N81–Si41": 4, "Si49–Si41–N81": 81}, "imaginary_wavenumber_per_cm": 525, "bonded_neighbours_Å": {"Si41": "F82 2.17, Si49 2.36, Si50 2.36, Si34 2.38, Si37 2.45", "Si49": "F73 1.61, Si48 2.35, Si41 2.36, Si52 2.41", "N81": "F84 1.33, F83 1.33", "F82": "Si41 2.17"}, "hirshfeld_charges_e": {"Si41": 0.01, "Si49": 0.19, "N81": 0.22, "F82": -0.19}, "moments_muB": {"cell": 0.0, "N81": 0.17}, "gap_eV": {"r²SCAN+rVV10": 0.33, "HSE06-D3(BJ)": 0.8}, "dipole_e_Å": -0.76}, {"state": "intermediate 1", "is": "a minimum", "energy_eV": -0.91, "lengths_Å": {"Si49–F82": 3.08, "Si41–N81": 4.55, "F82–N81": 3.01, "Si49–Si41": 2.37}, "bonded_neighbours_Å": {"Si41": "F82 1.64, Si50 2.37, Si49 2.37, Si34 2.40", "Si49": "F73 1.61, Si48 2.35, Si41 2.37, Si52 2.41", "N81": "F83 1.36, F84 1.36", "F82": "Si41 1.64"}, "hirshfeld_charges_e": {"Si41": 0.12, "Si49": 0.18, "N81": 0.12, "F82": -0.18}, "moments_muB": {"cell": 0.0, "N81": 0.79, "Si37": -0.49}, "gap_eV": {"r²SCAN+rVV10": 0.61, "HSE06-D3(BJ)": 0.95}, "dipole_e_Å": -1.17, "other_bonds_since_the_reactants": "Si41–F82 formed, and Si37–Si41 parted"}, {"state": "intermediate 2", "is": "a minimum", "energy_eV": -0.87, "lengths_Å": {"Si49–F82": 3.09, "Si41–N81": 4.48, "F82–N81": 2.96, "Si49–Si41": 2.37}, "other_bonds_since_the_reactants": "Si41–F82 formed, and Si37–Si41 parted"}, {"state": "saddle 2", "is": "a saddle", "energy_eV": -0.58, "lengths_Å": {"Si49–F82": 2.12, "Si41–N81": 4.21, "F82–N81": 2.91, "Si49–Si41": 2.59}, "angles_deg": {"N81–F82–Si49": 126, "Si41–Si49–F82": 43, "F82–N81–Si41": 20, "Si49–Si41–N81": 79}, "bonded_neighbours_Å": {"Si41": "F82 1.77, Si50 2.35, Si34 2.36, Si37 2.43", "Si49": "F73 1.59, F82 2.12, Si48 2.35, Si52 2.40", "N81": "F83 1.35, F84 1.36", "F82": "Si41 1.77, Si49 2.12"}, "hirshfeld_charges_e": {"Si41": 0.08, "Si49": 0.24, "N81": 0.11, "F82": -0.14}, "moments_muB": {"cell": 0.0, "N81": 0.78, "Si49": -0.25, "Si41": -0.17, "F82": -0.11}, "gap_eV": {"r²SCAN+rVV10": 0.58, "HSE06-D3(BJ)": 0.97}, "dipole_e_Å": -1.05}, {"state": "intermediate 3", "is": "a minimum", "energy_eV": -1.28, "lengths_Å": {"Si49–F82": 1.6, "Si41–N81": 4.4, "F82–N81": 2.93, "Si49–Si41": 3.3}, "bonded_neighbours_Å": {"Si41": "Si37 2.32, Si50 2.34, Si34 2.34", "Si49": "F82 1.60, F73 1.61, Si48 2.39, Si52 2.39", "N81": "F83 1.35, F84 1.36", "F82": "Si49 1.60"}, "hirshfeld_charges_e": {"Si41": 0.02, "Si49": 0.32, "N81": 0.11, "F82": -0.17}, "moments_muB": {"cell": 0.0, "N81": 0.78, "Si41": -0.55}, "gap_eV": {"r²SCAN+rVV10": 0.72, "HSE06-D3(BJ)": 1.07}, "dipole_e_Å": -1.06}, {"state": "intermediate 4", "is": "a minimum", "energy_eV": -1.23, "lengths_Å": {"Si49–F82": 1.6, "Si41–N81": 3.16, "F82–N81": 2.67, "Si49–Si41": 3.41}}, {"state": "saddle 3", "is": "a saddle", "energy_eV": -1.23, "lengths_Å": {"Si49–F82": 1.6, "Si41–N81": 3.17, "F82–N81": 2.66, "Si49–Si41": 3.4}, "angles_deg": {"N81–F82–Si49": 120, "Si41–Si49–F82": 65, "F82–N81–Si41": 63, "Si49–Si41–N81": 69}, "bonded_neighbours_Å": {"Si41": "Si37 2.33, Si50 2.33, Si34 2.34", "Si49": "F82 1.60, F73 1.61, Si52 2.36, Si48 2.43", "N81": "F83 1.33, F84 1.39", "F82": "Si49 1.60"}, "hirshfeld_charges_e": {"Si41": 0.01, "Si49": 0.32, "N81": 0.13, "F82": -0.18}, "moments_muB": {"cell": 0.0, "N81": 0.74, "Si41": -0.54, "F83": 0.11}, "gap_eV": {"r²SCAN+rVV10": 0.75, "HSE06-D3(BJ)": 1.1}, "dipole_e_Å": -0.98}, {"state": "the path's end", "is": "a minimum", "energy_eV": -1.9, "lengths_Å": {"Si49–F82": 1.6, "Si41–N81": 1.91, "F82–N81": 2.64, "Si49–Si41": 3.59}, "bonded_neighbours_Å": {"Si41": "N81 1.91, Si34 2.34, Si50 2.36, Si37 2.47", "Si49": "F73 1.59, F82 1.60, Si52 2.35, Si48 2.43", "N81": "F83 1.37, F84 1.44, Si41 1.91", "F82": "Si49 1.60"}, "hirshfeld_charges_e": {"Si41": 0.1, "Si49": 0.33, "N81": 0.03, "F82": -0.16}, "gap_eV": {"r²SCAN+rVV10": 1.56, "HSE06-D3(BJ)": 2.02}, "dipole_e_Å": -1.06}]}, "structures": {"about": "Positions in Å of the reacting groups and the atoms that hold them, with the vacuum along +z. The minima and saddles are r²SCAN+rVV10's. The slab is periodic in its plane, so two bonded atoms may be printed a cell apart.", "the path's start": "Si34 2.72 8.15 12.48; Si37 5.43 5.44 12.26; Si41 4.13 6.74 13.75; Si48 1.41 4.02 13.71; Si49 3.22 4.91 14.93; Si50 5.96 7.65 14.93; Si52 4.94 3.21 14.92; F73 2.84 5.23 16.45; N81 2.34 8.53 17.69; F82 2.70 8.17 16.35; F83 3.57 8.81 18.23; F84 2.07 7.30 18.23", "saddle 1": "Si34 2.73 8.15 12.48; Si37 5.39 5.48 12.32; Si41 4.08 6.80 13.91; Si48 1.42 4.01 13.71; Si49 3.24 4.85 14.95; Si50 6.02 7.64 14.94; Si52 4.96 3.17 14.91; F73 2.83 5.07 16.48; N81 2.43 8.44 17.16; F82 3.11 7.75 15.60; F83 3.56 8.78 17.76; F84 2.09 7.31 17.76", "saddle 2": "Si34 2.74 8.18 12.43; Si37 5.36 5.45 12.32; Si41 4.05 6.81 13.84; Si48 1.43 3.99 13.70; Si49 3.22 4.68 15.05; Si50 5.95 7.65 14.96; Si52 5.03 3.11 14.93; F73 2.86 4.73 16.60; N81 2.72 8.44 17.48; F82 2.82 6.77 15.10; F83 3.00 9.14 18.60; F84 2.37 7.22 17.96", "saddle 3": "Si34 2.69 8.19 12.44; Si37 5.40 5.42 12.25; Si41 4.17 6.83 13.63; Si48 1.51 4.04 13.85; Si49 3.23 4.19 15.56; Si50 5.92 7.66 14.93; Si52 5.14 2.94 14.94; F73 2.59 3.27 16.71; N81 2.35 7.78 16.05; F82 3.68 5.50 16.37; F83 2.52 7.85 17.37; F84 1.45 6.74 15.90", "the path's end": "Si34 2.72 8.25 12.32; Si37 5.28 5.44 12.44; Si41 4.09 7.10 13.83; Si48 1.57 3.98 13.84; Si49 3.29 4.06 15.55; Si50 6.06 7.78 14.96; Si52 5.17 2.77 14.95; F73 2.60 3.40 16.83; N81 2.79 7.56 15.15; F82 3.95 5.40 16.11; F83 3.20 7.67 16.45; F84 1.68 6.64 15.23"}, "notes_on_the_results": {"doubts": ["By intermediate 1, Si37–Si41 parted too. The equation doesn't show that, and the energies include it."]}, "run_times": ["search for the step's paths with the learned potential PET-MAD and D3(BJ) (84 atoms): 3,939 s on 16 vCPUs (AMD EPYC).", "starts for a second search with the learned potential PET-MAD and D3(BJ) (84 atoms): 213 s on 8 vCPUs (Intel Xeon).", "searches for saddles and their ends with a learned potential, and not DFT (84 atoms): 161 s on one shared H100.", "single points on a second search's paths with the learned potential PET-MAD and D3(BJ) (84 atoms): 37 s on 4 vCPUs (AMD EPYC).", "search for the lowest product with the learned potential PET-MAD and D3(BJ) (84 atoms): 281 s on 16 vCPUs (AMD EPYC).", "first guesses at the step's saddles with the learned potential PET-MAD and D3(BJ) (84 atoms): 258 s on 16 vCPUs (AMD EPYC).", "relaxations with a learned potential, and not DFT (84 atoms): 64 s on one shared H100.", "checks of the proposed structures with the learned potential PET-MAD and D3(BJ) (84 atoms): 33 s on 8 vCPUs (Intel Xeon).", "single points of a molecule or a capped cluster in HSE06-D3(BJ), ωB97M-V, r²SCAN+rVV10, in a triple-zeta basis, in PySCF (33 atoms): 550 s on 16 vCPUs (AMD EPYC).", "single points of a molecule or a capped cluster in HSE06-D3(BJ), ωB97M-V, r²SCAN+rVV10, in a triple-zeta basis, in PySCF (4 atoms): 16 s on 8 vCPUs (Intel Xeon).", "single points of a molecule or a capped cluster in HSE06-D3(BJ), ωB97M-V, r²SCAN+rVV10, in a triple-zeta basis, in PySCF, 2 runs (37 atoms): 404 to 562 s each on 32 vCPUs (AMD EPYC)."]}